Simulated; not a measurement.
{"formula": "Sc4O5", "space_group": "I4/m", "property": "optical response and colour of a metal", "method": {"name": "r²SCAN", "program": "dft", "known_error": "In our tests on 21 metals, its reflectance near 633 nm missed the measured one by 4 percentage points in the median, but by 19 to 28 in copper, TiN and AuAl₂, and in an earlier test by 38 in VN."}, "notes": ["The spectrum is that of independent particles, without local fields or spin–orbit coupling. The free electrons' damping isn't calculated, but taken as 0.1 eV. The transitions between bands are smeared by 0.1 eV, and their lifetimes, which would smooth peaks and dips, are left out.", "A reflectance is a flat surface's at normal incidence, and the colour is that of its mirror reflection in daylight. They and ε are means over polarisations. The film is free-standing and has that mean ε, and the sunlight is AM1.5G. The sphere is far smaller than the wavelength, and a value for a range is a mean over photon energy. The dip is the lowest clear local minimum from 390 to 750 nm, and its place is only rough.", "The lowest plasmon is taken as the first energy at which ε₁ rises through zero with an ε₂ under 2, or under 5 if that zero is sharp. The strongest peak of energy loss can lie far higher."], "values": {"unscreened_plasma_energy_of_free_electrons_eV": 4.23, "least_unscreened_plasma_energy_over_polarisations_eV": 3.61, "polarisation_of_plasmon_and_onset": "along c", "lowest_plasmon_eV": 2.62, "interband_onset_eV": null, "width_of_clear_window_above_plasmon_eV": 1.3, "reflectance_percent": {"450 nm": 8, "550 nm": 54, "633 nm": 65, "650 nm": 67}, "permittivity_at_633_nm": {"ε1": -3.2, "ε2": 2.0}, "dip_in_reflectance": {"wavelength_nm": 410, "reflectance_percent": 2}, "interband_ε2": {"0.5 eV": 6.3, "0.75 eV": 1.6, "1 eV": 8.2, "1.25 eV": 9.7, "1.5 eV": 4.1, "2 eV": 1.7, "3 eV": 0.57, "5 eV": 0.66}, "plasmonic_quality_−ε1/ε2_at_633_nm": 1.6, "colour_CIELAB": {"L*": 78, "a*": -4, "b*": 61, "C*": 61}, "sunlight_absorbed_by_an_opaque_piece_percent": 41, "daylight_through_a_10_nm_film_percent": 84, "width_of_hyperbolic_range_eV": 0.0, "absorption_of_a_small_sphere_in_water_um2_per_um3": {"400 to 700 nm": 46, "700 to 1350 nm": 13}, "mean_interband_ε2_from_800_to_2500_nm": 5.9}, "structure": {"cell": {"a": 6.948, "c": 4.333}, "sites": [["Sc", "8h", 0.1057, 0.2914, 0], ["O", "2a", 0, 0, 0], ["O", "8h", 0.1848, 0.6022, 0]], "relaxed_in": "r²SCAN", "starting_structure": "a calculated one from the Alexandria database"}, "ground_state": {"method": "r²SCAN", "program": "dft", "energy_above_hull_meV_per_atom": 89, "magnetic_order": "none"}, "notes_on_the_results": {"notes": ["The free electrons' plasma energy is 4.23 eV (3.6 across c and 5.2 along c). The plasmon is given for light polarised along c, where the crystal conducts best. With the transitions between bands, the lowest plasmon lies at 2.62 eV, where that polarisation's ε₁ rises through zero and ε₂, with the free electrons' part, is 0.39. By axis, the lowest plasmons are: 2.63 eV (a zero at 0.93 eV is too damped) across c and 2.62 eV along c.", "Up to 8 eV, the mean ε₂ of the transitions between bands has a local peak of 12 at 1.2 eV. For light polarised along c, the ε₂ of the transitions between bands is already over 1 at 0.3 eV, the lowest energy that is looked at, so no onset is given. But it falls under 1 higher up. Counting only energies below 5 eV, it stays there longest from 0.88 eV, and that stretch ends at 3.92 eV. It stays under 1 from the plasmon up to 3.92 eV, which is a clear window of 1.30 eV.", "At 633 nm, by axis, ε is −2.9 + 2.7i across c and −3.7 + 0.63i along c. Depending on the polarisation, it reflects 55% across c and 87% along c, a contrast of 32 points.", "Between 0.5 and 5 eV, a small sphere of it in water absorbs with its most prominent peak at 1.98 eV, where its cross-section for each volume is 164 μm² per μm³ and ε is −3.5 + 0.62i for the polarisation that absorbs most. The sphere's plasmon needs ε₁ near −3.5 and a small ε₂.", "From 0.93 eV to 1.06 eV, ε₁ is negative for one polarisation and positive for another. But to count as hyperbolic it has to be larger in size than ε₂ in both, and no such range is 0.05 eV wide. Within that stretch it comes nearest at 1.00 eV, where ε is 2.5 + 13i across c and −26 + 3.4i along c."]}, "run_times": {"this_property": ["r²SCAN single point with independent-particle optics (9 atoms, 640 k-points, 55 empty bands): 18 min on 4 vCPUs (AMD EPYC)."]}}